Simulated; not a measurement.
{"formula": "LuPoBr", "space_group": "Pmmn", "property": "orbital make-up of the electronic states", "method": {"name": "r²SCAN+rVV10, with Löwdin's projections of the states", "program": "our DFT code", "known_error": "In our tests on 61 crystals, our DFT code and VASP agreed within 0.05 eV on a centre and 1 point on a share nine times in ten, but another choice of orbitals often changes a share by 10 to 60% of itself, and typically moves a centre by 0.1 eV, or by 0.3 for an early metal's d and 0.7 for a metal's p."}, "notes": ["Our DFT code projects the states on free atoms' orbitals, made orthogonal by Löwdin's method, and our own script averages over energy, so counts and shares are approximate.", "A shell's centre is the mean energy of the middle 80% of its filled states, over all its element's atoms, and its marks are the means around their 10% and 90% points. Its count includes its share of the bonds, so a formally empty shell has one too.", "Energies are from the valence-band top, and states are counted down to −12 eV, or −17 for Lu 5d, Po 6p and Br 4p. A shell may have gaps between its marks, so its centre is a mean and needn't be a level. Weight in a distant band can pull a mark far out, and the centre too.", "The shares of the highest filled and the lowest empty state are means over any states that are degenerate with them. Those within 0.3 eV can differ, since a flatter band nearby can outweigh that state.", "The rest of the states lies in shells that aren't named, such as most elements' outer s, or in no orbital, as between the atoms. Most metals' empty p shells aren't projected on, so their neighbours' counts and shares take in part of that weight.", "The d shell of Lu is wide enough to take in part of the neighbours' states, so its weight in the filled states can be too high.", "r²SCAN puts Lu's filled 4f levels too high, so their centre is too shallow.", "These states are calculated without spin–orbit coupling, which would split Br 4p, Lu 4f and Po 6p, and could mix or swap the make-up of the band edges.", "The remaining notes are on the crystal's structure and ground state.", "Nearly all the compounds of Po from which the hull is built are copies of like elements' compounds, so a missing competing phase is likelier than usual.", "The ground state's two gaps alone don't show whether spin–orbit coupling has inverted the bands.", "Without spin–orbit coupling, the gap in r²SCAN+rVV10 of a compound of Pb, Bi or Po can be far wider than the real one, as it is in PbTe and Bi₂Te₃.", "With spin–orbit coupling a gap in r²SCAN+rVV10 is usually too narrow, unless the bands are inverted, so it needn't be nearer the real one than the gap without."], "structure": {"origin_choice": 2, "cell": {"a": 4.143, "b": 6.126, "c": 8.111}, "sites": [["Lu", "2a", 0.25, 0.25, 0.141], ["Po", "2b", 0.25, 0.75, 0.1429], ["Br", "2b", 0.25, 0.75, 0.6335]], "relaxed_in": "r²SCAN+rVV10", "starting_structure": "a guess, made by putting other elements into another crystal's structure, with its cell estimated from like compounds, by learned potentials and a fit to DFT's volumes"}, "values": {"filled_shells": {"Lu 5d": {"electrons_per_atom": 1.9, "centre_eV": null, "lower_mark_eV": null, "upper_mark_eV": -1.4}, "Lu 4f": {"electrons_per_atom": 14.0, "centre_eV": -5.74, "lower_mark_eV": -5.8, "upper_mark_eV": -5.7}, "Po 6p": {"electrons_per_atom": 4.5, "centre_eV": -2.31, "lower_mark_eV": -4.3, "upper_mark_eV": -1.2}, "Br 4p": {"electrons_per_atom": 5.3, "centre_eV": -4.04, "lower_mark_eV": -5.0, "upper_mark_eV": -2.6}}, "shares_within_0.3_eV_of_the_valence_band_top_percent": {"Po 6p": 77, "Lu 5d": 15, "Br 4p": 6, "the rest": 2}, "shares_within_0.3_eV_of_the_conduction_band_bottom_percent": {"Lu 5d": 86, "Po 6p": 6, "Br 4p": 4, "the rest": 4}, "shares_of_the_highest_filled_state_percent": {"Po 6p": 80, "Lu 5d": 12, "Br 4p": 7, "the rest": 1}, "shares_of_the_lowest_empty_state_percent": {"Lu 5d": 87, "Po 6p": 6, "Br 4p": 4, "the rest": 3}}, "ground_state": {"method": "r²SCAN+rVV10", "program": "our DFT code", "energy_above_hull_meV_per_atom": 34, "magnetic_order": "none"}, "notes_on_the_results": {"notes": ["Part of Lu 5d lies far down, among the s bands, which pull its lower mark down to −12.7 eV, and can pull its centre too, which comes out at −3.90 eV, so neither is given as a value."]}, "run_times": {"this_property": ["Our DFT code, r²SCAN+rVV10 single point with density of states (6 atoms, 72 k-points, 882-point k-mesh for the density of states): 21 s on 16 vCPUs (Intel Xeon)."]}}